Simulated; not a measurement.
{"title": "AlCl₃(g) → AlCl₂* + Cl*, at two top atoms that face each other across a trough (bare Ga and bare N) on GaN(10-10)", "sort": "dissociative adsorption", "process": "epitaxy on GaN from the vapour, or its doping, pretreatment or contamination", "equation": "AlCl₃(g) → AlCl₂* + Cl*", "surface": "GaN(10-10): the unreconstructed m-plane. It is clean. The site is two top atoms that face each other across a trough (Ga and N), which are bare. In the equation, * marks a group on the surface.", "molecules": ["aluminium trichloride"], "series": [{"series": "dissociative adsorption, as the reaction changes (crystal: GaN; face: (10-10); cover of the other sites: none; at two top atoms that face each other across a trough (bare Ga and bare N))", "what_changes": "the reaction", "here": "AlCl₃(g) → AlCl₂* + Cl*"}, {"series": "dissociative adsorption, as the site changes (reaction: AlCl₃(g) → AlCl₂* + Cl*; crystal: GaN; face: (10-10); cover of the other sites: none)", "what_changes": "the site", "here": "at two top atoms that face each other across a trough (bare Ga and bare N)"}, {"series": "dissociative adsorption, as the crystal changes (reaction: AlCl₃(g) → AlCl₂* + Cl*; face: (10-10); cover of the other sites: none; site: two top atoms that face each other across a trough)", "what_changes": "the crystal", "here": "GaN, at two top atoms that face each other across a trough (bare Ga and bare N)"}], "method": {"slab": "The slab has 6 atomic layers, and was built at the bulk's r²SCAN+rVV10 lattice constants. Its lowest two layers are held, as is the underside's ending of H. The top's reconstruction and cover were chosen, and weren't tested against others. For this record DFT relaxed all but the 48 held atoms of the slab's 112 (Ga₄₈N₄₈H₁₆), in a periodic cell of 12.71 by 10.35 Å at 90° (1.32 nm²) that is 25 Å high.", "dft": "Plane-wave PAW DFT in our DFT code, with a cutoff of 510 eV (around which the plane waves fade out), a 2×2 mesh of k-points shifted from Γ by 0.5 and 0.5 of a step, Gaussian smearing of 0.02 eV and a dipole correction. Each gas is one molecule in a box, at the same cutoff. Structures were converged on r²SCAN+rVV10's own forces, to 0.03 eV/Å unless a doubt says otherwise, by our optimiser, in which a learned potential only chooses the next point. Each energy is then a single point with a search for lower electronic states, magnetic ones included. The values in HSE06-D3(BJ), rev-vdW-DF2, RPBE and ωB97M-V are such single points on r²SCAN+rVV10's structures, and not those methods' own minima or saddles. RPBE has no dispersion term, so can put a state that dispersion binds, as it does a large adsorbed molecule, far too high.", "search": "Paths were searched with the potential PET-MAD (PET-MAD-S 1.6, learned from r²SCAN without spin), with D3(BJ) added. From 2 choices of reacting atoms it relaxed 106 poses with the bonds half made, tried to climb from 19 of them to saddles, and drove the bonds from 10 other starts, and found 10 paths, repeats included. The choices were of these sorts: AlCl₂ goes to the Ga atom and Cl to the N atom; AlCl₂ goes to the N atom and Cl to the Ga atom. 2 of the lowest paths were then tried in DFT. The record gives one that runs downhill from the gas if there is one, and otherwise the lowest, preferring those without side reactions. Each saddle has a negative curvature in DFT, and was followed down on both sides. A lower path, or another reaction altogether, may exist. Any barrier between the gas and the path's start wasn't searched for in DFT.", "zero_point_terms": "They are harmonic, from the vibrations of 12 atoms at and around the reacting bonds, with all the others held. Each is for r²SCAN+rVV10's own states, and needn't suit a method whose value is between others.", "warnings": "The optimiser's points go through the program's interface for dynamics, which can warn of a trajectory's energy whenever the search jumps to an unrelated structure. A real change of electronic state at a given structure shows against its single point, and is then listed as a doubt."}, "known_errors": ["This sort of step missed our check against measurements. Against 3 measured activation energies of hydrides' and HCl's sticking on Si(001) and Ge(001), with zero-point terms added and the lowest of our mechanisms for each, r²SCAN+rVV10 was off by 0.33 eV on average (98% of their mean size), and too low in each. On the same structures the error was 0.26 eV (77%) in HSE06-D3(BJ), 0.21 eV (62%) in rev-vdW-DF2, 0.19 eV (57%) in RPBE. An apparent activation energy of sticking is only a rough measure of the saddle's energy from the gas.", "In 94 random steps of this kind, a second search with two to four times the tries found a path more than 0.1 eV lower, or one with no barrier, in 6, where barriers averaged 1.0 eV. Six slower ones hadn't ended, and neither search can find a mechanism that wasn't among its routes.", "On our structures, mostly of non-metals, VASP's single points repeated 133 of r²SCAN+rVV10's barriers to 0.008 eV on average (1% of their mean size), and 159 reaction energies to 0.012 eV (1%). A finer k-mesh moved such values by under 0.01 eV on average (under 1%), and by 0.17 eV at most.", "Energies are electronic ones, extrapolated to no smearing, with no zero-point, thermal or entropy terms and no spin–orbit coupling. They hold for this slab and coverage, and the slab's size wasn't varied for this case."], "reacting_bonds": {"site_and_mechanism": "AlCl₂ goes to the N atom and Cl to the Ga atom", "bonds_to_form": ["Al113–N14", "Cl114–Ga2"], "bonds_to_break": ["Al113–Cl114"]}, "outcome": "Two saddles were found on the path.", "values": [{"quantity": "barrier", "definition": "The energy of saddle 1 less that of the path's start. It's the path's largest rise from a minimum to a later saddle.", "eV": {"r²SCAN+rVV10": 0.26, "HSE06-D3(BJ)": 0.24, "rev-vdW-DF2": 0.23, "RPBE": 0.19, "ωB97M-V": 0.26}, "agreement": "The slab's 4 methods with dispersion span 0.03 eV, or 12% of r²SCAN+rVV10's value.", "zero_point_term_to_add_eV": {"r²SCAN+rVV10": -0.01}}, {"quantity": "saddle's energy from the gas", "definition": "The energy of saddle 1 less that of the reactants apart. It's negative where the saddle lies below the gas's level.", "eV": {"r²SCAN+rVV10": -3.17, "HSE06-D3(BJ)": -3.46, "rev-vdW-DF2": -2.82, "RPBE": -1.82, "ωB97M-V": -3.28}, "agreement": "The slab's 4 methods with dispersion agree on the sign, and span 0.64 eV, or 20% of r²SCAN+rVV10's value. RPBE, without dispersion, has the same sign as r²SCAN+rVV10.", "zero_point_term_to_add_eV": {"r²SCAN+rVV10": 0.03}}, {"quantity": "reverse barrier, out of an earlier well", "definition": "The energy of saddle 1 less that of intermediate 1. It's the largest such rise on the way back from the path's end. Intermediate 1 comes before the step's own change is complete, and from the path's end back to it the largest rise is only 0.09 eV in r²SCAN+rVV10.", "eV": {"r²SCAN+rVV10": 0.15, "HSE06-D3(BJ)": 0.17, "rev-vdW-DF2": 0.16, "RPBE": 0.14, "ωB97M-V": 0.17}, "agreement": "The slab's 4 methods with dispersion span 0.02 eV, or 13% of r²SCAN+rVV10's value.", "zero_point_term_to_add_eV": {"r²SCAN+rVV10": 0.0}}, {"quantity": "adsorption energy", "definition": "The energy of the path's start less that of the reactants apart. It's negative where the gas binds, before it reacts. Only places near the reacting sites were searched.", "eV": {"r²SCAN+rVV10": -3.42, "HSE06-D3(BJ)": -3.7, "rev-vdW-DF2": -3.05, "RPBE": -2.0, "ωB97M-V": -3.54}, "agreement": "The slab's 4 methods with dispersion agree on the sign, and span 0.65 eV, or 19% of r²SCAN+rVV10's value. RPBE, without dispersion, has the same sign as r²SCAN+rVV10.", "zero_point_term_to_add_eV": {"r²SCAN+rVV10": 0.04}}, {"quantity": "reaction energy", "definition": "The energy of the path's end less that of the reactants apart. It's negative where the step releases energy. The product is the minimum in which this path ends, and may not be the lowest.", "eV": {"r²SCAN+rVV10": -3.27, "HSE06-D3(BJ)": -3.55, "rev-vdW-DF2": -2.95, "RPBE": -1.9, "ωB97M-V": -3.4}, "agreement": "The slab's 4 methods with dispersion agree on the sign, and span 0.60 eV, or 18% of r²SCAN+rVV10's value. RPBE, without dispersion, has the same sign as r²SCAN+rVV10.", "zero_point_term_to_add_eV": {"r²SCAN+rVV10": 0.02}}], "rate_constants": {"about": "log₁₀ of rates in s⁻¹ over one saddle at one site, by harmonic transition-state theory. Each takes its method's energies, and r²SCAN+rVV10's quantum vibrations of the atoms that the zero-point terms cover, with those under 50 cm⁻¹ raised to that. The spread is that of the methods with dispersion. It isn't the whole error, since tunnelling, other paths, anharmonic motion and the other atoms' entropy are left out. None is given where a barrier is too low for the theory, or from a molecule that the method binds by under 3kT. They haven't been checked against measurements, and aren't rates of growth or etching.", "tables": [{"of": "From the path's start over saddle 1. The molecule can desorb instead, so this doesn't rank gases by how readily they react.", "rates": [{"celsius": 700, "log10_per_second": {"r²SCAN+rVV10": 10.9, "HSE06-D3(BJ)": 11.0, "rev-vdW-DF2": 11.0, "RPBE": 11.3, "ωB97M-V": 10.9}, "spread_in_decades": 0.1}, {"celsius": 900, "log10_per_second": {"r²SCAN+rVV10": 11.1, "HSE06-D3(BJ)": 11.2, "rev-vdW-DF2": 11.2, "RPBE": 11.4, "ωB97M-V": 11.1}, "spread_in_decades": 0.1}, {"celsius": 1100, "log10_per_second": {"r²SCAN+rVV10": 11.3, "HSE06-D3(BJ)": 11.4, "rev-vdW-DF2": 11.4, "RPBE": 11.5, "ωB97M-V": 11.3}, "spread_in_decades": 0.1}]}, {"of": "Backwards from intermediate 1 over saddle 1.", "rates": [{"celsius": 700, "log10_per_second": {"r²SCAN+rVV10": 11.6, "HSE06-D3(BJ)": 11.5, "rev-vdW-DF2": 11.6, "RPBE": 11.6, "ωB97M-V": 11.5}, "spread_in_decades": 0.1}, {"celsius": 900, "log10_per_second": {"r²SCAN+rVV10": 11.7, "HSE06-D3(BJ)": 11.7, "rev-vdW-DF2": 11.7, "RPBE": 11.8, "ωB97M-V": 11.7}, "spread_in_decades": 0.0}, {"celsius": 1100, "log10_per_second": {"r²SCAN+rVV10": 11.8, "HSE06-D3(BJ)": 11.8, "rev-vdW-DF2": 11.8, "RPBE": 11.9, "ωB97M-V": 11.8}, "spread_in_decades": 0.0}]}]}, "states": {"about": "All of these are r²SCAN+rVV10's, unless a key names another method. An atom's number is its place in the cell, and a bonded neighbour is any atom within about 1.3 times the sum of the covalent radii, which at a saddle can be a mere contact. Energies count from the surface before the step, with any arriving gas far away. An imaginary wavenumber is from DFT's curvature along a direction that the optimiser's model gave, so its size is a lower limit. A slab's gap and edges are those of the whole thin slab at its k-points, surface states and underside included, so they aren't the material's own. Those points omit Γ, so they can overstate even the slab's gap, and serve only to compare states. Where a molecule has no bound empty level, its LUMO is a state of its box. The dipole is the whole cell's, and is positive where its positive end is on top.", "in_order": [{"state": "the surface before the step", "is": "a minimum", "bonded_neighbours_Å": {"Ga2": "N6 1.81, N22 1.90, N23 1.90", "N14": "Ga10 1.81, Ga18 1.88, Ga19 1.88"}, "bader_charges_e": {"Ga2": 1.55, "N14": -1.59}, "gap_eV": {"r²SCAN+rVV10": 2.66, "HSE06-D3(BJ)": 3.49}, "band_edges_from_the_vacuum_eV": {"r²SCAN+rVV10": {"highest_filled": -5.93, "lowest_empty": -3.26}, "HSE06-D3(BJ)": {"highest_filled": -6.32, "lowest_empty": -2.84}}, "dipole_e_Å": 0.14}, {"state": "the arriving gas", "is": "a molecule of AlCl₃", "lengths_Å": {"Al113–Cl114": 2.07}, "bonded_neighbours_Å": {"Al113": "Cl115 2.07, Cl116 2.07, Cl114 2.07", "Cl114": "Al113 2.07"}, "bader_charges_e": {"Al113": 2.44, "Cl114": -0.81}, "homo_lumo_gap_eV": {"r²SCAN+rVV10": 6.51, "HSE06-D3(BJ)": 7.14}}, {"state": "the path's start", "is": "a minimum", "energy_eV": -3.42, "lengths_Å": {"Al113–N14": 1.84, "Cl114–Ga2": 2.57, "Al113–Cl114": 2.22}, "bonded_neighbours_Å": {"Ga2": "N6 1.83, N23 1.93, N22 1.94, Cl114 2.57", "N14": "Al113 1.84, Ga10 1.92, Ga18 1.94, Ga19 1.97", "Al113": "N14 1.84, Cl115 2.10, Cl114 2.22, Cl116 2.28", "Cl114": "Al113 2.22, Ga2 2.57"}, "bader_charges_e": {"Ga2": 1.62, "N14": -1.89, "Al113": 2.47, "Cl114": -0.78, "sum over the atoms from the gas": 0.12}, "gap_eV": {"r²SCAN+rVV10": 2.63, "HSE06-D3(BJ)": 3.49}, "dipole_e_Å": -0.12, "other_bonds_since_the_reactants": "Ga10–Cl116 formed"}, {"state": "saddle 1", "is": "a saddle", "energy_eV": -3.17, "lengths_Å": {"Al113–N14": 1.88, "Cl114–Ga2": 2.37, "Al113–Cl114": 2.32}, "angles_deg": {"Cl114–Al113–N14": 94, "Al113–Cl114–Ga2": 104}, "imaginary_wavenumber_per_cm": 95, "bonded_neighbours_Å": {"Ga2": "N6 1.83, N23 1.94, N22 1.96, Cl114 2.37", "N14": "Al113 1.88, Ga10 1.93, Ga18 1.93, Ga19 1.96", "Al113": "N14 1.88, Cl115 2.12, Cl114 2.32, Cl116 2.38", "Cl114": "Al113 2.32, Ga2 2.37"}, "bader_charges_e": {"Ga2": 1.64, "N14": -1.88, "Al113": 2.46, "Cl114": -0.74, "sum over the atoms from the gas": 0.17}, "gap_eV": {"r²SCAN+rVV10": 2.48, "HSE06-D3(BJ)": 3.35}, "dipole_e_Å": -0.27, "other_bonds_since_the_reactants": "Ga10–Cl116 formed"}, {"state": "intermediate 1", "is": "a minimum", "energy_eV": -3.32, "lengths_Å": {"Al113–N14": 1.98, "Cl114–Ga2": 2.32, "Al113–Cl114": 2.41}, "bonded_neighbours_Å": {"Ga2": "N6 1.84, N23 1.95, N22 1.97, Cl114 2.32", "N14": "Ga10 1.92, Ga18 1.93, Ga19 1.97, Al113 1.98", "Al113": "N14 1.98, N13 2.04, Cl115 2.14, Cl114 2.41, Cl116 2.47", "Cl114": "Ga2 2.32, Al113 2.41"}, "bader_charges_e": {"Ga2": 1.65, "N14": -1.83, "Al113": 2.48, "Cl114": -0.72, "sum over the atoms from the gas": 0.22}, "gap_eV": {"r²SCAN+rVV10": 2.37, "HSE06-D3(BJ)": 3.24}, "dipole_e_Å": -0.44, "other_bonds_since_the_reactants": "Ga10–Cl116 and N13–Al113 formed"}, {"state": "saddle 2", "is": "a saddle", "energy_eV": -3.18, "lengths_Å": {"Al113–N14": 1.94, "Cl114–Ga2": 2.2, "Al113–Cl114": 3.2}, "angles_deg": {"Cl114–Al113–N14": 75, "Al113–Cl114–Ga2": 91}, "imaginary_wavenumber_per_cm": 30, "bonded_neighbours_Å": {"Ga2": "N6 1.85, N23 1.97, N22 2.01, Cl114 2.20", "N14": "Ga10 1.92, Ga18 1.94, Ga19 1.99, Al113 1.94", "Al113": "N14 1.94, N13 1.98, Cl115 2.10, Cl116 2.29", "Cl114": "Ga2 2.20"}, "bader_charges_e": {"Ga2": 1.66, "N14": -1.84, "Al113": 2.47, "Cl114": -0.66, "sum over the atoms from the gas": 0.25}, "gap_eV": {"r²SCAN+rVV10": 2.23, "HSE06-D3(BJ)": 3.1}, "dipole_e_Å": -0.39, "other_bonds_since_the_reactants": "Ga10–Cl116 and N13–Al113 formed"}, {"state": "the path's end", "is": "a minimum", "energy_eV": -3.27, "lengths_Å": {"Al113–N14": 1.93, "Cl114–Ga2": 2.55, "Al113–Cl114": 4.33}, "bonded_neighbours_Å": {"Ga2": "N6 1.83, N23 1.93, N22 2.00, Cl114 2.55", "N14": "Ga10 1.89, Ga18 1.99, Ga19 2.05, Al113 1.93", "Al113": "N13 1.91, N14 1.93, Cl115 2.12, Cl116 2.20", "Cl114": "Ga3 2.40, Ga2 2.55"}, "bader_charges_e": {"Ga2": 1.62, "N14": -1.83, "Al113": 2.48, "Cl114": -0.63, "sum over the atoms from the gas": 0.25}, "gap_eV": {"r²SCAN+rVV10": 2.31, "HSE06-D3(BJ)": 3.16}, "dipole_e_Å": -0.18, "other_bonds_since_the_reactants": "Ga3–Cl114, Ga9–Cl116 and N13–Al113 formed"}]}, "structures": {"about": "Positions in Å of the reacting groups and the atoms that hold them, with the vacuum along +z. The slab is periodic in its plane, so two bonded atoms may be printed a cell apart. The minima and saddles are r²SCAN+rVV10's.", "the path's start": "Ga2 4.80 2.69 13.80; Ga3 7.94 2.71 13.63; N6 4.78 4.52 13.90; Ga9 1.59 -2.47 13.64; Ga10 4.80 -2.57 13.79; N13 1.59 -0.67 13.84; N14 4.72 -0.65 13.90; Ga18 3.13 -0.02 12.99; Ga19 6.37 -0.02 13.03; N22 3.20 1.91 13.02; N23 6.35 1.91 12.96; Al113 4.61 -0.40 15.71; Cl114 5.48 1.62 16.03; Cl115 2.88 -0.34 16.91; Cl116 5.41 -2.48 16.15", "saddle 1": "Ga2 4.76 2.68 13.83; Ga3 7.93 2.72 13.65; N6 4.76 4.51 13.88; Ga9 1.62 -2.47 13.63; Ga10 4.76 -2.58 13.79; N13 1.71 -0.65 13.94; N14 4.66 -0.66 13.89; Ga18 3.15 0.00 12.86; Ga19 6.34 -0.02 13.10; N22 3.18 1.92 12.96; N23 6.34 1.91 13.00; Al113 3.77 -0.45 15.54; Cl114 4.68 1.64 15.96; Cl115 2.39 -0.34 17.14; Cl116 4.52 -2.64 16.08", "saddle 2": "Ga2 4.80 2.70 13.94; Ga3 7.91 2.71 13.66; N6 4.75 4.54 13.85; Ga9 1.62 -2.54 13.59; Ga10 4.71 -2.57 13.77; N13 1.76 -0.71 13.96; N14 4.60 -0.66 13.95; Ga18 3.20 0.02 12.80; Ga19 6.31 -0.01 13.17; N22 3.20 1.93 12.99; N23 6.33 1.91 12.98; Al113 3.21 -0.60 15.30; Cl114 5.13 1.87 15.96; Cl115 2.35 0.36 16.96; Cl116 3.72 -2.73 15.98", "the path's end": "Ga2 4.87 2.70 13.86; Ga3 7.83 2.68 13.89; N6 4.76 4.53 13.88; Ga9 1.63 -2.54 13.70; Ga10 4.74 -2.52 13.64; N13 1.73 -0.66 13.91; N14 4.59 -0.67 14.00; Ga18 3.19 0.04 12.78; Ga19 6.33 0.00 13.14; N22 3.23 1.93 13.00; N23 6.33 1.90 12.90; Al113 3.10 -0.54 15.22; Cl114 6.45 2.15 15.78; Cl115 2.90 1.23 16.38; Cl116 2.89 -2.53 16.13"}, "run_times": ["relaxations with the learned potential PET-MAD and D3(BJ) (112 atoms): 22 s on 8 vCPUs (Intel Xeon).", "search for the step's paths with the learned potential PET-MAD and D3(BJ) (116 atoms): 3,180 s on 16 vCPUs (AMD EPYC).", "r²SCAN+rVV10 relaxation in our DFT code, with the learned potential PET-MAD choosing the steps, 4 runs (112 to 116 atoms): 55 to 213 s each on 16 vCPUs (AMD EPYC, Intel Xeon).", "r²SCAN+rVV10 single point in our DFT code, with a search for lower electronic states, 9 runs (112 to 116 atoms): 89 to 611 s each on 16 vCPUs (AMD EPYC, Intel Xeon).", "r²SCAN+rVV10 relaxation of a molecule in our DFT code, with the learned potential PET-MAD choosing the steps (4 atoms): 15 s on 8 vCPUs (AMD EPYC).", "r²SCAN+rVV10 single point of a molecule in our DFT code, with a search for lower electronic states (4 atoms): 17 s on 8 vCPUs (AMD EPYC).", "r²SCAN+rVV10 search for saddles and their ends in our DFT code, with the learned potential PET-MAD choosing the steps (116 atoms): 1,946 s on 16 vCPUs (Intel Xeon).", "rev-vdW-DF2 single point of a molecule in our DFT code, with a search for lower electronic states (4 atoms): 14 s on 8 vCPUs (AMD EPYC).", "RPBE single point of a molecule in our DFT code, with a search for lower electronic states (4 atoms): 5 s on 8 vCPUs (AMD EPYC).", "HSE06-D3(BJ) single point of a molecule in our DFT code, with a search for lower electronic states (4 atoms): 14 s on 8 vCPUs (AMD EPYC).", "ωB97M-V single point of a molecule in our DFT code, with a search for lower electronic states (4 atoms): 46 s on 8 vCPUs (AMD EPYC).", "rev-vdW-DF2 single point in our DFT code, with a search for lower electronic states, 2 runs (112 to 116 atoms): 70 to 219 s each on 16 vCPUs (AMD EPYC, Intel Xeon).", "RPBE single point in our DFT code, with a search for lower electronic states, 2 runs (112 to 116 atoms): 53 to 387 s each on 16 vCPUs (AMD EPYC, Intel Xeon).", "HSE06-D3(BJ) single point in our DFT code, with a search for lower electronic states (112 atoms): 26 s on one H200.", "ωB97M-V single point in our DFT code, with a search for lower electronic states (112 atoms): 59 s on one H200.", "rev-vdW-DF2 single points on 4 structures in our DFT code, with a search for lower electronic states (116 atoms): 613 s on 16 vCPUs (AMD EPYC).", "RPBE single points on 4 structures in our DFT code, with a search for lower electronic states (116 atoms): 620 s on 16 vCPUs (Intel Xeon).", "HSE06-D3(BJ) single points on 4 structures in our DFT code, with a search for lower electronic states (116 atoms): 131 s on one H100.", "ωB97M-V single points on 4 structures in our DFT code, with a search for lower electronic states (116 atoms): 242 s on one H100.", "r²SCAN+rVV10 force constants by finite differences in our DFT code, 6 runs (112 to 116 atoms): 834 to 2,269 s each on 16 vCPUs (AMD EPYC, Intel Xeon).", "r²SCAN+rVV10 force constants by finite differences in our DFT code (4 atoms): 72 s on 8 vCPUs (AMD EPYC).", "HSE06-D3(BJ) single point in our DFT code, with a search for lower electronic states (116 atoms): 25 s on one H100.", "ωB97M-V single point in our DFT code, with a search for lower electronic states (116 atoms): 61 s on one H100."]}